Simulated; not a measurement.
{"formula": "Tl3Pu3SnS8", "space_group": "R-3m", "property": "relaxed structure and formation energy", "method": {"name": "r²SCAN+rVV10", "program": "dft", "known_error": "On compounds of Pa to Cm in our tests, with or without rVV10, it missed over 50 measured formation enthalpies by 0.07 to 0.08 eV per atom and 147 volumes by 2.2% on average."}, "notes": ["A learned potential took the relaxation's first steps, and DFT finished it. No distortion of lower symmetry was looked for, except any that an order of spins or orbitals brings, so the crystal may be unstable against one.", "The values with spin–orbit coupling rest on a further run, with no atom moved and the spins started along c. All the others leave it out. With Pa to Cm we haven't tested the coupling's effect on the formation energy against measurement, and it can differ much between functionals and between programs.", "The hull is built from a list of measured and predicted phases of these elements, in the same method. Most of those were relaxed by a learned potential and then loosely by DFT, which in a few left the potential's cell as it was.", "In our tests the cohesive energies of Th to Cm missed by up to 1 eV per atom.", "Without spin–orbit coupling, which lowers free atoms of Tl, Pb, Bi and Po, the cohesive energy is too high.", "The density takes Pu's mass number as 244.", "The states at the Fermi level are averaged over about 0.1 eV.", "A label such as S1 counts that element's sites, in the structure's order.", "Our list of phases has no other structure of this formula, so none was compared.", "A partly filled 5f shell has several states in r²SCAN, and a calculation can end in one that is up to 0.1 eV per atom above the lowest, with another gap and another ranking of the magnetic orders.", "The moments on plutonium are the spins alone, without the orbital moment, which opposes the spin and is usually as large or larger. The real moments on plutonium, and their order, may be quite different, or they may vanish. With five 5f electrons plutonium's real moment is about 1 μB at most, and with six it is zero, so a larger spin here doesn't mean a larger real moment.", "Plutonium has no stable isotope, so this crystal is radioactive.", "r²SCAN+rVV10 can give a metal moments that are too large, or that the real one lacks, and can choose the wrong order."], "caution": "Some of these results are doubtful; see the notes after them.", "structure": {"cell": {"a": 8.059, "c": 22.31}, "sites": [["Tl", "9d", 0.5, 0, 0.5], ["Pu", "9e", 0.5, 0, 0], ["Sn", "3a", 0, 0, 0], ["S", "6c", 0, 0, 0.2661], ["S", "18h", 0.1587, 0.8413, 0.0641]], "relaxed_in": "r²SCAN+rVV10", "before_relaxation": {"source": "a calculated one from the Alexandria database", "space_group": "R-3m", "cell": {"a": 8.14, "c": 22.294}, "sites": [["Tl", "9d", 0.5, 0, 0.5], ["Pu", "9e", 0.5, 0, 0], ["Sn", "3a", 0, 0, 0], ["S", "6c", 0, 0, 0.268], ["S", "18h", 0.1664, 0.8336, 0.0635]]}}, "values": {"formation_energy_eV_per_atom": -1.285, "energy_above_hull_meV_per_atom": 47, "cohesive_energy_eV_per_atom": 4.37, "band_gap_eV": 0.0, "states_at_fermi_level_per_eV_per_atom": 0.45, "unenhanced_sommerfeld_coefficient_mJ_per_K2_per_mol_of_atoms": 1.06, "density_g_per_cm3": 6.83, "volume_Å3_per_atom": 27.89, "magnetic_order": "antiferromagnetic", "kind_of_order_is_decided_in_this_method": false, "net_moment_μB_per_formula_unit": 0.0, "formation_energy_with_spin_orbit_eV_per_atom": -1.244, "band_gap_with_spin_orbit_eV": 0.0, "states_at_fermi_level_with_spin_orbit_per_eV_per_atom": 0.54, "dimensions_of_bonding": 3, "is_polar": false, "nearest_neighbours_Å": {"Sn–S": 2.64, "Pu–S": 2.77, "Tl–S": 3.22}, "neighbours": {"Tl": "6 S at 3.22 Å [TlS₆ octahedron, angles 73 to 107°]", "Pu": "6 S (2 at 2.77 and 4 at 2.78 Å) [PuS₆ octahedron, angles 81 to 99°]", "Sn": "6 S at 2.64 Å [SnS₆ octahedron, angles 87 to 93°]", "S1": "3 Pu at 2.77 Å and 3 Tl at 3.22 Å", "S2": "1 Sn at 2.64 Å, 2 Pu at 2.78 Å and 2 Tl at 3.22 Å"}, "lowest_mixture_of_other_formulas": [{"formula": "Pu2S3", "space_group": "Pnma", "share_of_atoms": 0.5, "formation_energy_eV_per_atom": -2.157, "structure_is_by_analogy": true}, {"formula": "Tl4SnS4", "space_group": "P2_1/c", "share_of_atoms": 0.3, "formation_energy_eV_per_atom": -0.499, "structure_is_from": "the Materials Project"}, {"formula": "Tl2SnS3", "space_group": "Pnma", "share_of_atoms": 0.2, "formation_energy_eV_per_atom": -0.519, "structure_is_from": "our own calculations"}], "energy_above_that_mixture_meV_per_atom": 47}, "notes_on_the_results": {"notes": ["Through its 6 S, Tl shares edges with 4 Tl, 4 Pu and 2 Sn, and corners with 6 Pu. Through its 6 S, Pu shares edges with 4 Tl, 4 Pu and 2 Sn, and corners with 6 Tl. Through its 6 S, Sn shares edges with 6 Tl and 6 Pu.", "The formation energy is relative to hcp Tl, distorted δ-Pu (not its usual form, antiferromagnetic in r²SCAN+rVV10, unlike the real metal), grey Sn and orthorhombic S₈.", "The Tl₂SnS₃ in the mixture lies 18 meV per atom below a measured form, which is in space group C2/m (COD 1540278).", "The magnetic order is undecided, since the lowest states are too close to rank with confidence.", "Any gap is under 0.05 eV, as the valence and conduction bands touch or nearly do. r²SCAN puts the filled 5f levels of plutonium too high and the empty ones too low, which can close a gap."]}, "run_times": {"relaxation_and_ground_state": ["The learned potential PET-OMat, first guess at the structure, which DFT may not use (15 atoms): 7 s on 4 vCPUs (Intel Xeon).", "r²SCAN+rVV10 single point (15 atoms, 3×3×3 k-mesh, spin-polarised): 2.4 min on 4 vCPUs (Intel Xeon).", "r²SCAN+rVV10 single point, 8 runs (spin-polarised, light settings): from 17 s (15 atoms, 256 k-points) to 14 min (60 atoms, 64 k-points) on 16 vCPUs, summing to 22 min.", "r²SCAN+rVV10 relaxation, 3 runs (spin-polarised): from 2.9 min (15 atoms, 6×6×6 k-mesh, 4 steps) to 6.3 min (15 atoms, 100 k-points, 9 steps) on 16 vCPUs (Intel Xeon), summing to 15 min.", "r²SCAN+rVV10 single point with band energies (30 atoms, 108 k-points, bands at 35 k-points, spin-polarised): 2.5 min on 16 vCPUs (Intel Xeon).", "r²SCAN+rVV10 single point with density of states (30 atoms, 32 k-points, 256-point k-mesh for the density of states, spin-polarised): 76 s on 16 vCPUs (Intel Xeon).", "r²SCAN+rVV10+SOC single point with density of states (30 atoms, 32 k-points, 256-point k-mesh for the density of states): 27 min on 16 vCPUs (Intel Xeon).", "Together these used 18 vCPU-hours."]}}